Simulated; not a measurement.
{"formula": "Y2FeCuC", "space_group": "P4/mmm", "property": "relaxed structure and formation energy", "method": {"name": "r²SCAN", "program": "dft", "known_error": "On magnetic metals in our tests, it missed measured formation enthalpies by 0.08 eV per atom and volumes by 2% on average. Its competing phases and elements may have used any of our builds. Put on one zero, their energies agreed within 0.13 meV per atom in nine of ten, but about one magnetic run in fifty ended in another state."}, "notes": ["A learned potential took the relaxation's first steps, and DFT finished it. No distortion of lower symmetry was looked for, except any that an order of spins or orbitals brings, so the crystal may be unstable against one.", "The hull is built from a list of measured and predicted phases of these elements, in the same method. Most of those were relaxed by a learned potential and then loosely by DFT, which in a few left the potential's cell as it was.", "In our tests the cohesive energies of 22 transition metals missed by 0.4 eV per atom on average, and a compound carries its elements' errors in proportion.", "The states at the Fermi level are averaged over about 0.1 eV.", "Our list of phases has no other structure of this formula, so none was compared.", "r²SCAN puts the magnetic metals Cr, Fe and Co too low in energy beside many of their compounds, so one that has been made can seem unstable, most of all where that element is among its competing phases. In our tests, the formation energies of CoSb, Co₂P, Zr₂Co, HfCo₂, FeGe, FeSi and Cr₃Si lay about 0.1 to 0.2 eV per atom above measured ones, but those of Pt's alloys with Cr or Fe (CrPt₃, FePt, FePt₃ and Fe₃Pt) lay about as far below.", "r²SCAN can give a metal moments that are too large, or that the real one lacks, and can choose the wrong order."], "values": {"formation_energy_eV_per_atom": -0.266, "energy_above_hull_meV_per_atom": 26, "cohesive_energy_eV_per_atom": 5.15, "band_gap_eV": 0.0, "states_at_fermi_level_per_eV_per_atom": 0.4, "unenhanced_sommerfeld_coefficient_mJ_per_K2_per_mol_of_atoms": 0.95, "density_g_per_cm3": 5.7, "volume_Å3_per_atom": 18.03, "magnetic_order": "antiferromagnetic", "kind_of_order_is_decided_in_this_method": true, "net_moment_μB_per_formula_unit": 0.0, "dimensions_of_bonding": 3, "is_polar": false, "nearest_neighbours_Å": {"Fe–C": 1.85, "Y–C": 2.47, "Y–Cu": 3.08}, "neighbours": {"Y": "2 C at 2.47 Å (180° apart), 4 Fe at 3.08 Å, 4 Cu at 3.08 Å and 6 Y (4 at 3.49 and 2 at 3.69 Å)", "Fe": "2 C at 1.85 Å (180° apart), 8 Y at 3.08 Å and 4 Cu at 3.49 Å", "Cu": "8 Y at 3.08 Å and 4 Fe at 3.49 Å", "C": "2 Fe at 1.85 Å (180° apart) and 4 Y at 2.47 Å [CFe₂Y₄ octahedron]"}, "shortest_distances_of_other_pairs_Å": {"Fe–Fe": 3.69, "Cu–Cu": 3.69}, "lowest_mixture_of_other_formulas": [{"formula": "Y2C", "space_group": "R-3m", "share_of_atoms": 0.35, "formation_energy_eV_per_atom": -0.418, "structure_is_from": "the Materials Project"}, {"formula": "YCu2", "space_group": "Imma", "share_of_atoms": 0.3, "formation_energy_eV_per_atom": -0.244, "structure_is_from": "the Materials Project"}, {"formula": "Y12Fe5C15", "space_group": "P-62m", "share_of_atoms": 0.178, "formation_energy_eV_per_atom": -0.403, "structure_is_from": "Alexandria"}, {"formula": "Fe", "share_of_atoms": 0.172}], "energy_above_that_mixture_meV_per_atom": 26}, "structure": {"cell": {"a": 4.939, "c": 3.695}, "sites": [["Y", "2e", 0, 0.5, 0.5], ["Fe", "1a", 0, 0, 0], ["Cu", "1c", 0.5, 0.5, 0], ["C", "1b", 0, 0, 0.5]], "relaxed_in": "r²SCAN", "before_relaxation": {"source": "a calculated one from the Alexandria database", "space_group": "P4/mmm", "cell": {"a": 4.943, "c": 3.633}, "sites": [["Y", "2e", 0, 0.5, 0.5], ["Fe", "1a", 0, 0, 0], ["Cu", "1c", 0.5, 0.5, 0], ["C", "1b", 0, 0, 0.5]]}}, "notes_on_the_results": {"notes": ["The formation energy is relative to hcp Y (ferromagnetic in r²SCAN, unlike the real metal; the moments lower that metal by about 40 meV per Y atom), ferromagnetic bcc Fe, fcc Cu and graphite."]}, "run_times": {"relaxation_and_ground_state": ["The learned potential PET-OMat, first guess at the structure, which DFT may not use (5 atoms): 11 s on 4 vCPUs (Intel Xeon).", "r²SCAN single point, 24 runs: from 6 s (5 atoms, 504 k-points, light settings) to 31 s (10 atoms, 252 k-points, spin-polarised, light settings) on 4 vCPUs (AMD EPYC), summing to 6.9 min.", "r²SCAN single point, 6 runs (spin-polarised): from 11 s to 20 s (both of those: 20 atoms, 128 k-points, light settings) on 16 vCPUs (AMD EPYC), summing to 93 s.", "r²SCAN relaxation, 3 runs (5 atoms, spin-polarised): from 19 s (432 k-points, 7 steps) to 30 s (350 k-points, 8 steps) on 4 vCPUs (AMD EPYC), summing to 69 s.", "r²SCAN relaxation, 3 runs (spin-polarised): from 12 s (5 atoms, 980 k-points, 4 steps) to 21 s (10 atoms, 180 k-points, 7 steps) on 16 vCPUs (AMD EPYC), summing to 47 s.", "r²SCAN single point with band energies (10 atoms, 490 k-points, bands at 144 k-points, spin-polarised): 17 s on 16 vCPUs (AMD EPYC).", "Together these used 75 vCPU-minutes."]}}